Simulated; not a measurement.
{"defect": "one of the stack's own Si–Si bonds", "passivant": "N", "place": "1.6 Å into the Si₀.₅Ge₀.₅ from interface 1, strained Si₀.₅Ge₀.₅(001) under SiO₂", "stack": "SiO₂ on strained Si₀.₅Ge₀.₅(001)", "series": ["the passivants of one bond (at Si89–Si104, one of the stack's own Si–Si bonds) in a stack of SiO₂ on strained Si₀.₅Ge₀.₅(001), by the passivant"], "model": "The clean cell has 208 atoms and is 10.9 × 10.9 Å in the plane. It repeats 18 Å of Si₀.₅Ge₀.₅ and 12 Å of amorphous SiO₂, with no vacuum. In the plane the Si₀.₅Ge₀.₅ has r²SCAN's lattice constant of Si (a = 5.444 Å). The alloy is ordered, but its atoms that bond to the film's anions are all Si, and so are those that bear H. Its band edges are those of a 16-atom cell, which in r²SCAN lay within 0.06 eV (about 10% of the gap) of the mean of six random 64-atom ones. The film is one small, fully bonded network of about 2.2 g/cm³, which stands in for the glass. The channel's atoms with one, two and three bonds to O number 2, 5 and 2 at interface 1, and 2, 5 and 0 at interface 2. The cell has the bonds of a model of SiO₂ on Si(001). That is one of 48 networks that were annealed by switching bonds under a model of springs, with six H atoms on chosen sorts of site. The learned potential PET-MAD relaxed the lowest, and r²SCAN chose among eight for a low energy, a clean gap, a small field in the channel and a usual density. The cell was aged until 47 anneals and pushes with PET-MAD proposed nothing that r²SCAN put 0.01 eV lower. r²SCAN then relaxed its atoms and its period. A real interface has many local structures, and this is only one. The disorder of so small a cell leaves a built-in field of about 0.5 V/nm in the film, in HSE06, which shifts its levels with depth.", "method": "Plane-wave PAW DFT in our DFT code, with waves that fade out about a cutoff of 510 eV and end at 561, the one k-point (¼, ¼, ¼) and 0.01 eV of Gaussian smearing. The meta-GGA r²SCAN and the screened hybrid HSE06 each relaxed all the atoms, at a fixed lattice. The learned potential PET-MAD, which knows no charge, relaxed 44 starts of the bare defect and 90 with the passivant, and proposed their forms. Rough neutral single points, and then the relaxed states' orbitals, suggested which charges could be stable with the Fermi level between about -1.6 and 2.5 eV on HSE06's scale below. No charge past ±4 was tried, nor past ±2 in a cell that differs from the clean one only by an O atom or an added H. r²SCAN relaxed the likeliest forms, and any that were built by rule, with the charge +3, +2, +1 or 0 when bare and +3, +1, 0 or −1 with the passivant. In each charge that the bare defect or the passivated one held, it also relaxed any new form among the lowest two that another learned potential found from those forms and 32 or more distortions. For the bare and the passivated defect that search had two rounds, whose starts and forms are counted together, repeats included. The second had more and other distortions, and handed up to twice as many forms to r²SCAN. HSE06 relaxed the lowest of them, and further starts. Each charge's lowest state was then solved again with a free spin and a search for lower electronic states. A charge counts only if it stays at the defect, and its periodic images are removed by this study's own solution of Komsa and Pasquarello's model for layered dielectrics. The single points are only of the charges that HSE06 holds. So small a cell can't show a shallow level. A layer's band edges are calculated apart, in the same functional on a k-mesh, and lined up by the potential at its inner atoms. They are the bulk material's, and lack a thin layer's confinement, though a monolayer's are those of the lone sheet. A crystal's have r²SCAN's shift from spin–orbit coupling, which nothing else has, and a glass's lie in the tails of its bands. No energy has vibrations or temperature.", "known_errors": "Against 10 measured activation energies of H₂'s reaction with dangling bonds and of the H's loss, with zero-point terms, HSE06 was 0.35 eV off on average (16% of their size). That missed our marks, but beat predicting no change between like cases. The others' mean misses were: HISS 0.36 eV (17%), r²SCAN 0.39 eV (18%). At the Si and Ge of a channel, its barriers counted from H₂ in the gas were on average 0.33 eV too low (21%), and its energies to free an H atom 0.48 eV too high (18%). Some of the measured barriers count from H₂ dissolved in the oxide, which could move that first error by 0.1 eV (6%) either way. Those are all in Si, SiGe, SiC or SiO₂, and no other material's, passivant's or step's energy was checked. r²SCAN's anharmonic X–H stretches were on average 2.6% from 12 measured ones, some of them on free surfaces. That failed our check, as it did no better between like cases than predicting no change. Against 10 measured levels of dangling bonds at Si and SiC under SiO₂, HSE06 was 0.58 eV off on average (28% of the gap). That failed our check, as it did no better between like cases than predicting no change. On Si its +1/0 levels were on average 0.31 eV too low (28%), and its 0/−1 levels 0.13 eV too high (12%). On SiC those of a C adatom over a second-layer C, which may not be the measured centre, were 2.01 eV too high (62%). Against 46 measured levels of main-group defects in bulk crystals, placed in the middle of such stacks' channels, HSE06 gave a value for 43, and was 0.13 eV off on average (7% of the gap). That missed our marks, but beat predicting no change between like cases. Against 24 measured levels of transition metals placed likewise, HSE06 was 0.18 eV off on average (13% of the gap). That passed our check. Against 9 measured levels in insulators, which are less surely assigned, HSE06 gave a value for 7, and was 0.54 eV off on average (8% of the insulator's calculated gap), mostly too low. That missed our marks, but beat predicting no change between like cases. Against 36 measured valence offsets at insulators, HSE06 was 0.73 eV off on average (36% of their size), mostly too low. That missed our marks, but beat predicting no change between like cases. HSE06's isotropic hyperfine couplings were a median of 22% from 9 measured ones. That missed our marks, but beat predicting no change between like cases. This stack's HSE06 barrier for electrons from Si₀.₅Ge₀.₅ into amorphous SiO₂, as a mean over its interfaces, is 0.70 eV (23%) under one laboratory's measurement. A 4×4 k-mesh moved r²SCAN's formation energies of seven defects by up to 0.03 eV (about 1%) in a stack on Si that is 12 Å wide, and a Si vacancy's by 0.18 eV (about 5%) in one of 11 Å. The search for forms had one round unless the method says two, and it can miss a lower one, above all in a glass. After one round, a harder search put some charge over 0.1 eV lower in r²SCAN in 18 of 70 random defects, by 0.55 eV on average (19% of those formation energies) and up to 1.3. After two, a third round did so in 8 of 50 others, by 0.47 eV on average (23% of those formation energies) and up to 1.0. A state with fewer than two unpaired electrons had our DFT code's light search for lower electronic states, and its standard one lowered none of 180 such states. In 139 defects, VASP's r²SCAN levels on the same structures differed by 0.02 eV on average (0.8% of the first layer's HSE06 gap). In 73 cases drawn at random, a wider search from another seed found a passivated form over 0.1 eV lower in r²SCAN for 21, by up to 3.44 eV (74% of its binding energy). In 69 cases, VASP's r²SCAN binding energy on the same structures differed by 0.03 eV on average (0.5%).", "notes": ["In HSE06's charge +1 the named bond is still whole, and another has broken.", "Bare: At a level outside the gap of Si₀.₅Ge₀.₅, one of the two charges would in time give its carrier to those bands. It stays at the defect here, since this thin cell's gap is wider or its own atoms hold it.", "With the passivant: In HSE06's charge 0 and −1 the defect's rebonding has left Ge95 short of a bond, about 5 Å away and 2.3 Å into the Si₀.₅Ge₀.₅ from interface 1, strained Si₀.₅Ge₀.₅(001) under SiO₂. In charge 0 an unpaired electron is centred there. A carrier on such an atom counts as staying at the defect, but the place given and the model of the images don't follow it there. "], "conventions": "Edges, levels and orbitals count from each functional's own valence edge of Si₀.₅Ge₀.₅, where that layer comes nearest to the bare defect. A built-in field makes that edge vary with depth, which moves any energy that changes the charge. A binding energy is what it takes to remove the passivant, and a reaction energy is negative where passivation gives energy off. An energy at an edge or at mid-gap has the Fermi level there in Si₀.₅Ge₀.₅, and each defect in its lowest held charge. Atoms keep their numbers in the clean stack, added ones follow those, and z runs across the layers. Each near atom is at its periodic image nearest the defect, so a bond may cross the cell's edge. An IAO charge is an atom's charge in our DFT code's intrinsic atomic orbitals.", "band_edges_eV": {"HSE06": {"Si₀.₅Ge₀.₅": {"valence": 0.0, "conduction": 0.74}, "amorphous SiO₂": {"valence": -3.99, "conduction": 3.48}}, "HISS": {"Si₀.₅Ge₀.₅": {"valence": 0.0, "conduction": 0.98}, "amorphous SiO₂": {"valence": -4.53, "conduction": 4.01}}, "TASK": {"Si₀.₅Ge₀.₅": {"valence": 0.0, "conduction": 0.72}, "amorphous SiO₂": {"valence": -3.8, "conduction": 4.7}}, "r²SCAN": {"Si₀.₅Ge₀.₅": {"valence": 0.0, "conduction": 0.42}, "amorphous SiO₂": {"valence": -3.37, "conduction": 2.99}}, "G₀W₀ from HSE06, in the bulk crystal, on HSE06's scale, with no like correction to the defect's levels": {"known_error": "G₀W₀'s edges aren't shown to be better than the hybrids'. It has no vertex terms or vibrations, its gap of Si is 1.41 eV, or 26% over the 1.12 measured at room temperature, and a start from r²SCAN made seven crystals' gaps 6 to 15% narrower.", "Si₀.₅Ge₀.₅": {"valence": -0.55, "conduction": 0.43}}}, "binding_energy_eV": {"against a free N atom": {"with both in charge +1": {"HSE06": 7.97, "HISS": 8.14, "r²SCAN": 7.95}, "with both in charge 0": {"HSE06": 5.85, "HISS": 5.84, "r²SCAN": 5.99}, "at the valence edge": {"HSE06": 6.59, "HISS": 6.84, "r²SCAN": 6.39}, "at mid-gap": {"HSE06": 6.22, "HISS": 6.35, "r²SCAN": 6.18}, "at the conduction edge": {"HSE06": 6.38, "HISS": 6.4, "r²SCAN": 6.38}}}, "reaction_energy_at_mid-gap_eV": {"exchanging atoms with N₂ molecules": {"HSE06": -1.31, "HISS": -1.66, "r²SCAN": -1.39}, "from NH₃, giving off 3/2 H₂": {"HSE06": -0.2, "HISS": -0.44, "r²SCAN": -0.4}}, "effect on the gap of Si₀.₅Ge₀.₅": {"bare, it is neutral across the gap; with the passivant, it has a deep level in the gap": ["HSE06", "HISS", "TASK", "r²SCAN"]}, "lowest_held_charges_as_the_Fermi_level_rises_through_that_gap": {"bare": {"HSE06": ["0"], "HISS": ["0"], "TASK": ["0"], "r²SCAN": ["0"]}, "passivated": {"HSE06": ["+1", "−1"], "HISS": ["+1", "−1"], "TASK": ["+1", "−1"], "r²SCAN": ["+1", "−1"]}}, "charge_transition_levels_eV": {"bare": {"+1/0": {"HSE06": -1.39, "HISS": -1.3, "TASK": -1.94, "r²SCAN": -1.56}}, "passivated": {"+1/0, which are never the lowest together in HSE06": {"HSE06": 0.73, "HISS": 1.0, "TASK": 0.32, "r²SCAN": 0.39}, "+1/−1": {"HSE06": 0.47, "HISS": 0.71, "TASK": 0.2, "r²SCAN": 0.21}, "0/−1, which are never the lowest together in HSE06": {"HSE06": 0.21, "HISS": 0.43, "TASK": 0.08, "r²SCAN": 0.03}}}, "agreement_of_the_functionals": {"spread_of_the_binding_energy_at_mid-gap": "0.17 eV, or 3% of HSE06's binding energy", "all_give_the_reaction_with_the_elements_one_sign": true}, "bare_at_mid-gap_in_HSE06": [{"charge": "0", "net_spin_moment_mu_B": 0, "atoms": [{"atom": "Si89", "bonds_angstrom": {"O107": 1.636, "Si83": 2.307, "Si104": 2.331, "Ge86": 2.37}, "bond_angles_degrees": [102.7, 103.2, 104.9, 110.4, 112.5, 121.8], "iao_charge": 0.49, "iao_charge_in_the_clean_stack": 0.49}, {"atom": "Si104", "bonds_angstrom": {"O196": 1.64, "O144": 1.65, "Si96": 2.306, "Si89": 2.331}, "bond_angles_degrees": [104.4, 107.4, 107.4, 108.0, 109.8, 119.7], "iao_charge": 1.02, "iao_charge_in_the_clean_stack": 1.02}], "distances_across_the_defect_angstrom": {"Si89–Si104": 2.33}, "largest_move_of_a_host_atom_angstrom": {"within 5 Å": 0.01, "beyond": 0.01}, "included_correction_for_periodic_images_eV": 0.0}], "passivated_in_HSE06": [{"charge": "+1", "net_spin_moment_mu_B": 0, "atoms": [{"atom": "N209", "bonds_angstrom": {"Si104": 1.681, "Si89": 1.746, "Si96": 1.751}, "bond_angles_degrees": [95.8, 122.7, 139.1], "iao_charge": -1.1}, {"atom": "Si89", "bonds_angstrom": {"N209": 1.746, "O107": 1.798, "Si83": 2.293, "Ge86": 2.345}, "bond_angles_degrees": [84.0, 105.2, 112.9, 114.5, 116.5, 119.4], "iao_charge": 0.86, "iao_charge_in_the_clean_stack": 0.49}, {"atom": "Si104", "bonds_angstrom": {"O196": 1.592, "O144": 1.598, "N209": 1.681, "O107": 1.747}, "bond_angles_degrees": [87.5, 106.9, 113.2, 114.0, 116.1, 116.4], "iao_charge": 1.73, "iao_charge_in_the_clean_stack": 1.02}, {"atom": "Si96", "bonds_angstrom": {"N209": 1.751, "Si87": 2.339, "Ge88": 2.367, "Ge103": 2.453}, "bond_angles_degrees": [101.0, 101.2, 107.9, 114.2, 115.6, 116.0], "iao_charge": 0.48, "iao_charge_in_the_clean_stack": -0.06}], "distances_across_the_defect_angstrom": {"Si89–Si104": 2.54}, "new_bonds_angstrom": {"Si89–N209": 1.75, "Si96–N209": 1.75, "Si104–O107": 1.75, "Si104–N209": 1.68}, "broken_bonds_angstrom": {"Si96–Si104": 3.01}, "largest_move_of_a_host_atom_angstrom": {"within 5 Å": 1.46, "beyond": 0.42}, "included_correction_for_periodic_images_eV": 0.06, "near_atoms_angstrom": {"N209": [-0.14, -0.39, -0.41], "Si104": [-0.12, 0.34, 1.1], "Si89": [0.98, 0.71, -1.16], "O107": [1.19, 1.34, 0.51], "Si96": [-1.36, -1.56, -0.88], "O144": [-1.33, 1.32, 1.43], "O196": [0.24, -0.66, 2.28], "Ge86": [-0.09, 2.44, -2.34], "Si101": [-2.44, 2.33, 0.7], "Si97": [1.73, 2.91, 1.0], "Si83": [2.74, -0.3, -2.22], "Si87": [-2.79, -0.24, -2.17], "Si131": [0.96, -2.06, 2.79], "Ge88": [-0.06, -3.1, -2.12], "Ge103": [-2.67, -2.51, 0.97], "Si78": [-1.47, 1.04, -3.64], "Si94": [-1.37, 3.75, -0.83], "Ge75": [1.29, -1.65, -3.56], "O191": [-0.09, -3.3, 2.73], "O174": [-3.75, 0.11, 2.97], "Si105": [-4.32, -1.2, 2.14]}}, {"charge": "0", "net_spin_moment_mu_B": 1, "atoms": [{"atom": "N209", "bonds_angstrom": {"Si104": 1.726, "Si89": 1.736, "Si96": 1.76}, "bond_angles_degrees": [99.9, 122.2, 135.5], "iao_charge": -1.09}, {"atom": "Si89", "bonds_angstrom": {"O107": 1.622, "N209": 1.736, "Si83": 2.32, "Ge86": 2.362}, "bond_angles_degrees": [104.5, 107.4, 109.3, 110.4, 111.3, 113.6], "iao_charge": 0.98, "iao_charge_in_the_clean_stack": 0.49}, {"atom": "Si104", "bonds_angstrom": {"O196": 1.627, "O144": 1.635, "N209": 1.726, "Ge103": 2.432}, "bond_angles_degrees": [97.9, 105.8, 109.0, 109.5, 114.2, 119.1], "iao_charge": 1.39, "iao_charge_in_the_clean_stack": 1.02}, {"atom": "Ge95", "bonds_angstrom": {"Si98": 2.359, "Si85": 2.404, "Ge84": 2.423}, "bond_angles_degrees": [95.0, 106.9, 109.5], "iao_charge": -0.21, "iao_charge_in_the_clean_stack": -0.16}, {"atom": "Ge103", "bonds_angstrom": {"Si105": 2.369, "Si104": 2.432, "Si125": 2.437, "Si96": 2.487}, "bond_angles_degrees": [65.7, 102.9, 103.5, 104.9, 127.3, 127.7], "iao_charge": -0.42, "iao_charge_in_the_clean_stack": -0.24}, {"atom": "Si96", "bonds_angstrom": {"N209": 1.76, "Si87": 2.337, "Ge88": 2.357, "Ge103": 2.487}, "bond_angles_degrees": [95.0, 103.5, 105.5, 107.8, 117.4, 123.1], "iao_charge": 0.51, "iao_charge_in_the_clean_stack": -0.06}], "distances_across_the_defect_angstrom": {"Si89–Si104": 3.03}, "new_bonds_angstrom": {"Si89–N209": 1.74, "Si96–N209": 1.76, "Ge103–Si104": 2.43, "Si104–N209": 1.73}, "broken_bonds_angstrom": {"Si89–Si104": 3.03, "Ge95–Ge103": 3.18, "Si96–Si104": 2.67}, "largest_move_of_a_host_atom_angstrom": {"within 5 Å": 0.99, "beyond": 0.37}, "hirshfeld_spins": {"Ge95": 0.35, "Si104": 0.08, "Si96": 0.07, "Si98": 0.06}, "hyperfine_couplings_MHz": [{"atom": "Si104", "isotope": "Si-29", "isotropic": -193.5, "principal_values": [-214.3, -183.2, -182.9]}, {"atom": "Ge95", "isotope": "Ge-73", "isotropic": -170.7, "principal_values": [-207.6, -153.0, -151.6]}, {"atom": "Si96", "isotope": "Si-29", "isotropic": -119.1, "principal_values": [-136.0, -111.3, -110.1]}, {"atom": "Si85", "isotope": "Si-29", "isotropic": -20.3, "principal_values": [-29.9, -16.5, -14.5]}], "localised_orbitals": [{"eV": 0.43, "spin": "down", "filling": 0.0, "share_on_the_near_atoms": 0.27, "largest_shares": {"Ge95": 0.29, "Si104": 0.07, "Si96": 0.06, "Ge103": 0.06}}], "included_correction_for_periodic_images_eV": 0.0}, {"charge": "−1", "net_spin_moment_mu_B": 0, "atoms": [{"atom": "N209", "bonds_angstrom": {"Si89": 1.729, "Si104": 1.735, "Si96": 1.774}, "bond_angles_degrees": [101.0, 120.6, 136.5], "iao_charge": -1.1}, {"atom": "Si89", "bonds_angstrom": {"O107": 1.623, "N209": 1.729, "Si83": 2.321, "Ge86": 2.362}, "bond_angles_degrees": [104.9, 107.2, 109.4, 109.8, 111.0, 114.1], "iao_charge": 0.98, "iao_charge_in_the_clean_stack": 0.49}, {"atom": "Si104", "bonds_angstrom": {"O196": 1.639, "O144": 1.643, "N209": 1.735, "Ge103": 2.358}, "bond_angles_degrees": [96.5, 107.5, 108.1, 108.4, 115.6, 118.7], "iao_charge": 1.34, "iao_charge_in_the_clean_stack": 1.02}, {"atom": "Ge95", "bonds_angstrom": {"Si98": 2.365, "Si85": 2.403, "Ge84": 2.428}, "bond_angles_degrees": [89.6, 101.8, 102.0], "iao_charge": -0.41, "iao_charge_in_the_clean_stack": -0.16}, {"atom": "Ge103", "bonds_angstrom": {"Si105": 2.349, "Si104": 2.358, "Si125": 2.404, "Si96": 2.437}, "bond_angles_degrees": [68.8, 106.7, 106.9, 108.6, 125.7, 126.4], "iao_charge": -0.4, "iao_charge_in_the_clean_stack": -0.24}, {"atom": "Si96", "bonds_angstrom": {"N209": 1.774, "Si87": 2.344, "Ge88": 2.367, "Ge103": 2.437}, "bond_angles_degrees": [92.7, 102.8, 105.3, 109.6, 114.4, 126.5], "iao_charge": 0.49, "iao_charge_in_the_clean_stack": -0.06}], "distances_across_the_defect_angstrom": {"Si89–Si104": 3.01}, "new_bonds_angstrom": {"Si89–N209": 1.73, "Si96–N209": 1.77, "Ge103–Si104": 2.36, "Si104–N209": 1.74}, "broken_bonds_angstrom": {"Si89–Si104": 3.01, "Ge95–Ge103": 3.27, "Si96–Si104": 2.71}, "largest_move_of_a_host_atom_angstrom": {"within 5 Å": 0.92, "beyond": 0.31}, "included_correction_for_periodic_images_eV": 0.02}], "higher_forms_with_the_passivant": {"charge +1": {"r²SCAN": [{"eV_higher": 0.72, "net_spin_moment_mu_B": 0, "new_bonds_angstrom": {"Si89–N209": 1.75, "Si96–N209": 1.76, "Ge103–Si104": 2.66, "Si104–N209": 1.69}, "broken_bonds_angstrom": {"Si89–Si104": 3.04}}, {"eV_higher": 2.68, "net_spin_moment_mu_B": 0, "new_bonds_angstrom": {"Ge75–N209": 1.92, "Si83–N209": 1.68, "Si89–N209": 1.71}, "broken_bonds_angstrom": {"Si83–Si89": 2.93}}]}, "charge 0": {"r²SCAN": [{"eV_higher": 0.66, "net_spin_moment_mu_B": 1, "new_bonds_angstrom": {"Si89–N209": 1.75, "Si96–N209": 1.77, "Si104–N209": 1.74}, "broken_bonds_angstrom": {"Si89–Si104": 2.85, "Si96–Si104": 2.96}}]}, "charge −1": {"r²SCAN": [{"eV_higher": 0.4, "net_spin_moment_mu_B": 0, "new_bonds_angstrom": {"Si89–N209": 1.65, "Ge95–Si96": 2.42, "Ge103–Si104": 2.35, "Si104–N209": 1.65}, "broken_bonds_angstrom": {"Si89–Si104": 2.95, "Ge95–Ge103": 3.67, "Si96–Si104": 3.32}}, {"eV_higher": 1.08, "net_spin_moment_mu_B": 0, "new_bonds_angstrom": {"Si89–N209": 1.63, "Si104–N209": 1.63}, "broken_bonds_angstrom": {"Si89–Si104": 2.88}}]}}, "charges_tried_and_not_held_with_the_passivant": {"r²SCAN": {"+3": "a hole lay in the stack's own filled states, wholly or in part"}}, "run_times": ["r²SCAN relaxation in our DFT code, 13 runs (208 atoms): 54 to 414 s each on 16 vCPUs (AMD EPYC, AMD EPYC 9755, Intel Xeon).", "search of the defect's forms with the learned potential PET-MAD, 4 runs (208 to 209 atoms): 115 to 401 s each on 16 vCPUs (AMD EPYC, Intel Xeon).", "r²SCAN single point with a search for lower states in our DFT code, 4 runs (208 atoms): 113 to 633 s each on 16 vCPUs (AMD EPYC, Intel Xeon).", "r²SCAN rough single points on the proposed forms in our DFT code, 7 runs (208 to 209 atoms): 28 to 233 s each on 16 vCPUs (AMD EPYC 9755, Intel Xeon, Intel Xeon 6975P-C, Intel Xeon Platinum 8259CL).", "relaxations with a learned potential, and not DFT, 11 runs (208 to 209 atoms): 4 to 13 s each on one shared H100.", "HSE06 relaxation in our DFT code, 4 runs (208 atoms): 292 to 3,841 s each on 16 vCPUs (AMD EPYC, Intel Xeon).", "HSE06 single point with a search for lower states in our DFT code (208 atoms): 31 s on one H200.", "HSE06 single point with a search for lower states in our DFT code, 6 runs (208 to 209 atoms): 34 to 46 s each on one H100.", "HISS single point with a search for lower states in our DFT code, 6 runs (208 to 209 atoms): 48 to 69 s each on one H100.", "TASK single point with a search for lower states in our DFT code, 5 runs (208 to 209 atoms): 12 to 14 s each on one H100.", "TASK single point with a search for lower states in our DFT code (208 atoms): 99 s on 16 vCPUs (AMD EPYC).", "r²SCAN relaxation in our DFT code, 21 runs (208 to 209 atoms): 12 to 24 s each on one H100.", "r²SCAN single point with a search for lower states in our DFT code, 3 runs (209 atoms): 12 to 18 s each on one H100.", "HSE06 relaxation in our DFT code, 3 runs (209 atoms): 17 to 32 s each on one H100."]}